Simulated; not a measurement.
{"formula": "Cu4GaAl", "space_group": "C2/m", "property": "relaxed structure and formation energy", "method": {"name": "r²SCAN", "program": "dft", "known_error": "On alloys and other crystals with few anions or none in our tests, it missed measured formation enthalpies by 0.05 eV per atom and volumes by 1.5% on average. Its competing phases and elements may have used any of our builds. Put on one zero, their energies agreed within 0.13 meV per atom in nine of ten, but about one magnetic run in fifty ended in another state."}, "notes": ["DFT took every step of the relaxation. No distortion of lower symmetry was looked for, except any that an order of spins or orbitals brings, so the crystal may be unstable against one.", "The hull is built from a list of measured and predicted phases of these elements, in the same method. Most of those were relaxed by a learned potential and then loosely by DFT, which in a few left the potential's cell as it was.", "In our tests the cohesive energies of 22 transition metals missed by 0.4 eV per atom on average, and a compound carries its elements' errors in proportion.", "The states at the Fermi level are averaged over about 0.1 eV.", "A label such as Cu1 counts that element's sites, in the structure's order.", "The formation energy is relative to fcc Cu, α-Ga and fcc Al.", "Our list of phases has no other structure of this formula, so none was compared."], "caution": "Some of these results are doubtful; see the notes after them.", "values": {"formation_energy_eV_per_atom": -0.143, "energy_above_hull_meV_per_atom": 36, "cohesive_energy_eV_per_atom": 3.81, "band_gap_eV": 0.0, "states_at_fermi_level_per_eV_per_atom": 0.22, "unenhanced_sommerfeld_coefficient_mJ_per_K2_per_mol_of_atoms": 0.51, "density_g_per_cm3": 7.84, "volume_Å3_per_atom": 12.38, "magnetic_order": "none", "dimensions_of_bonding": 3, "is_polar": false, "nearest_neighbours_Å": {"Cu–Cu": 2.54, "Cu–Al": 2.55, "Cu–Ga": 2.56}, "neighbours": {"Cu1": "7 Cu at 2.54 to 2.76 Å, 3 Al (2 at 2.56 and 1 at 2.65 Å) and 2 Ga at 2.57 Å [cuboctahedron]", "Cu2": "2 Al at 2.55 Å, 7 Cu at 2.55 to 2.76 Å and 3 Ga (2 at 2.56 and 1 at 2.66 Å) [cuboctahedron]", "Ga": "10 Cu (4 at 2.56, 4 at 2.57 and 2 at 2.66 Å) and 2 Al at 2.74 Å [cuboctahedron]", "Al": "10 Cu (4 at 2.55, 4 at 2.56 and 2 at 2.65 Å) and 2 Ga at 2.74 Å [cuboctahedron]"}, "shortest_distances_of_other_pairs_Å": {"Ga–Ga": 3.4, "Al–Al": 3.4}, "lowest_mixture_of_other_formulas": [{"formula": "Cu9Al4", "space_group": "P-43m", "share_of_atoms": 0.542, "formation_energy_eV_per_atom": -0.23, "structure_is_from": "the Materials Project"}, {"formula": "Cu10Ga7", "space_group": "C2/m", "share_of_atoms": 0.246, "formation_energy_eV_per_atom": -0.121, "structure_is_by_analogy": true}, {"formula": "Cu9Ga4", "space_group": "P-43m", "share_of_atoms": 0.212, "formation_energy_eV_per_atom": -0.118, "structure_is_from": "the Materials Project"}], "energy_above_that_mixture_meV_per_atom": 36}, "structure": {"cell": {"a": 8.429, "b": 3.4, "c": 5.481, "beta": 108.93}, "sites": [["Cu", "4i", 0.3322, 0, 0.6645], ["Cu", "4i", 0.3335, 0, 0.1683], ["Ga", "2a", 0, 0, 0], ["Al", "2c", 0, 0, 0.5]], "relaxed_in": "r²SCAN", "before_relaxation": {"source": "a calculated one from the Alexandria database", "space_group": "C2/m", "cell": {"a": 8.577, "b": 3.383, "c": 5.613, "beta": 108.72}, "sites": [["Cu", "4i", 0.3321, 0, 0.6636], ["Cu", "4i", 0.3336, 0, 0.1688], ["Ga", "2a", 0, 0, 0], ["Al", "2c", 0, 0, 0.5]]}}, "notes_on_the_results": {"notes": ["Started from a learned potential's guess instead, DFT relaxes the crystal into another form, which isn't clearly lower.", "The relaxed crystal is itself among the listed phases, one from Alexandria.", "No lower state came from starting with parallel spins."]}, "run_times": {"relaxation_and_ground_state": ["The learned potential PET-MAD, first guess at the structure, which DFT may not use (6 atoms): 17 s on 4 vCPUs (AMD EPYC).", "r²SCAN single point, 10 runs (6 atoms): from 10 s (120 k-points, spin-polarised) to 28 s (1,280 k-points) on 4 vCPUs (AMD EPYC), summing to 2.7 min.", "r²SCAN relaxation, 4 runs (6 atoms): from 9 s (525 k-points, 6 steps) to 18 s (1,280 k-points, 7 steps) on 16 vCPUs (AMD EPYC), summing to 57 s.", "r²SCAN relaxation (6 atoms, 192 k-points, 6 steps): 14 s on 4 vCPUs (AMD EPYC).", "r²SCAN single point with band energies (6 atoms, 576 k-points, bands at 761 k-points): 8 s on 16 vCPUs (AMD EPYC).", "Together these used 30 vCPU-minutes."]}}